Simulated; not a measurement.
{"formula": "Au5Sb", "space_group": "Cmmm", "property": "Mössbauer parameters", "of": {"nucleus": "121Sb"}, "method": {"name": "r²SCAN", "program": "dft", "known_error": "In our tests its isomer shifts missed 16 measured ones by 0.5 mm/s on average, and its quadrupole couplings missed 83 measured ones of various elements, three of them Sb's, by 10% in the median."}, "notes": ["The parameters are for atoms at rest. Velocities are for the γ ray of 37.13 keV. The coupling is eQVzz, for the ground level's tabulated quadrupole moment Q of −543 mb (Stone, IAEA, INDC(NDS)-0833, 2021).", "The isomer shift is against InSb, from the density at the nucleus by a straight line that is fitted to the measured shifts of 16 sites. In our tests that line put InSb itself at +0.47 mm/s, and not at zero. How well it ranks similar crystals hasn't been tested.", "Spin–orbit coupling is left out, which can move the gradients at and beside Au and Sb. In our tests it moved some heavy elements' by next to nothing, and Bi's in Bi₂Se₃ by over half."], "caution": "The crystal's structure or ground state is in some doubt; see the notes after the results.", "values": {"sites": {"Sb": {"isomer_shift_mm_per_s": -3.7, "quadrupole_coupling_mm_per_s": -2.26, "Vzz_1e21_V_per_m2": 5.16, "asymmetry": 0.02, "Vzz_axis": "along b"}}}, "structure": {"cell": {"a": 4.321, "b": 12.687, "c": 4.112}, "sites": [["Au", "2a", 0, 0, 0], ["Au", "4i", 0, 0.3282, 0], ["Au", "4j", 0, 0.1686, 0.5], ["Sb", "2c", 0.5, 0, 0.5]], "relaxed_in": "r²SCAN", "starting_structure": "a calculated one from the Alexandria database"}, "ground_state": {"method": "r²SCAN", "program": "dft", "energy_above_hull_meV_per_atom": 102, "magnetic_order": "none"}, "notes_on_the_results": {"notes": ["By Löwdin's projections, Sb's valence shell holds 1.89 s and 3.48 p electrons, of which the p orbital along the axis of Vzz holds 1.13 electrons, and the two across it 1.17 each on average. These counts move charge from anions to cations, so they compare only between sites with like neighbours, and to about 0.03 electron. In our tests an imbalance of under 0.2 electron followed the gradient poorly. In a few test crystals an s electron was worth about −19 mm/s of shift, and a p electron +1.", "The remaining notes are on the crystal's structure and ground state.", "Another structure of this formula, one from Alexandria in space group P-62m, lies 18 meV per atom below the crystal."]}, "run_times": {"this_property": ["r²SCAN single point with electric field gradients (6 atoms, 3,600 k-points): 16 s on 16 vCPUs (AMD EPYC).", "r²SCAN single point with electric field gradients (6 atoms, 1,728 k-points): 31 s on 4 vCPUs (AMD EPYC).", "r²SCAN single point (6 atoms, 768 k-points): 25 s on 4 vCPUs (AMD EPYC).", "Together these used 8.0 vCPU-minutes."]}}